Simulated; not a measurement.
{"formula": "CsSc(SeO3)2", "space_group": "Pnma", "property": "phonon spectrum", "method": {"name": "harmonic phonons by finite displacements in r²SCAN", "program": "The DFT code for the forces and phonopy 4.13 for the interpolation, with our own scripts for the force constants and sums", "known_error": "In our tests of r²SCAN on insulators without moments, the highest optical frequency at Γ, without any longitudinal shift, was typically 1.3% from the measured one (91 crystals) and the entropy at 298 K 1.2% (62), with nine in ten within about 6 and 4%, but one soft polar mode was 30% too low."}, "notes": ["The force constants are from frozen waves at 8 distinct wavevectors, on a superlattice that is at least 11 Å across.", "The LO–TO splitting is from Born charges and ε∞ found by perturbation theory with r²SCAN.", "The optical frequencies at Γ are without the shift of the longitudinal modes.", "The sums over the modes are given whether or not the crystal survives to each temperature, and leave out anharmonicity and thermal expansion.", "An instability between the calculated wavevectors could be missed, as could a weak one to a uniform strain.", "The Debye temperature is that of a Debye spectrum with the same mean frequency, and can lie far from the usual one, which rests on the sound waves.", "The dispersion's lines are in the reciprocal axes of the conventional cell, and run from Γ up to the wave that doubles the primitive cell. A point with * is interpolated, which is least sure for the lowest branches, and can make a real mode imaginary. At ζ = 0 the longitudinal modes have their shift for that direction. Only the lowest and the highest modes are listed, and … stands for the rest.", "Wavevectors q are in the reciprocal axes of the conventional cell.", "The remaining notes are on the crystal's structure and ground state.", "The gap in r²SCAN is typically 20 to 30% too narrow, by our tests."], "caution": "Some of these results are doubtful; see the notes after them.", "values": {"has_imaginary_modes": null, "highest_frequency_cm-1": 893, "optical_frequencies_at_gamma_cm-1": [10, 23, 27, 42, 43, 45, 48, 49, 52, 56, 56, 57, 59, 59, 60, 61, 62, 66, 69, 73, 82, 83, 92, 97, 99, 102, 107, 112, 112, 116, 117, 120, 125, 127, 128, 134, 135, 146, 146, 149, 154, 166, 169, 180, 187, 192, 201, 219, 219, 229, 234, 234, 237, 253, 258, 264, 267, 268, 271, 271, 273, 280, 282, 285, 288, 288, 309, 335, 335, 352, 354, 361, 367, 375, 378, 379, 385, 389, 389, 402, 405, 408, 409, 418, 426, 440, 440, 472, 473, 518, 519, 531, 533, 696, 697, 699, 704, 705, 713, 716, 716, 719, 719, 720, 724, 732, 797, 804, 809, 810, 811, 850, 857, 872, 880, 885, 886], "highest_longitudinal_frequency_at_gamma_cm-1": 893, "frequencies_at_zone_boundary_cm-1": {"q = (1/2, 0, 0)": [10, 10, 25, 25, 29, 29, 38, 38, 45, 45, 47, 47, 56, 56, 58, 58, 59, 59, 64, 64, 69, 69, 80, 80, 83, 83, 96, 96, 106, 106, 113, 113, 114, 114, 127, 127, 128, 128, 137, 137, 145, 145, 152, 152, 165, 165, 185, 185, 195, 195, 220, 220, 231, 231, 237, 237, 255, 255, 261, 261, 271, 271, 276, 276, 284, 284, 284, 284, 318, 318, 347, 347, 356, 356, 367, 367, 376, 376, 383, 383, 389, 389, 404, 404, 409, 409, 426, 426, 440, 440, 474, 474, 521, 521, 532, 532, 696, 696, 704, 704, 715, 715, 716, 716, 719, 719, 729, 729, 795, 795, 809, 809, 810, 810, 857, 857, 881, 881, 885, 885], "q = (0, 0, 1/2)": [30, 30, 36, 36, 39, 39, 47, 47, 48, 48, 50, 50, 56, 56, 58, 58, 61, 61, 64, 64, 76, 76, 80, 80, 80, 80, 91, 91, 100, 100, 115, 115, 118, 118, 129, 129, 130, 130, 141, 141, 143, 143, 168, 168, 174, 174, 180, 180, 185, 185, 202, 202, 231, 231, 237, 237, 261, 261, 267, 267, 274, 274, 276, 276, 278, 278, 282, 282, 305, 305, 320, 320, 345, 345, 357, 357, 376, 376, 383, 383, 398, 398, 404, 404, 408, 408, 417, 417, 464, 464, 471, 471, 519, 519, 550, 550, 699, 699, 702, 702, 704, 704, 717, 717, 717, 717, 725, 725, 779, 779, 805, 805, 816, 816, 817, 817, 887, 887, 888, 888], "q = (1/2, 0, 1/2)": [32, 32, 37, 37, 41, 41, 42, 42, 49, 49, 51, 51, 53, 53, 58, 58, 60, 60, 66, 66, 76, 76, 78, 78, 78, 78, 97, 97, 106, 106, 111, 111, 120, 120, 120, 120, 129, 129, 140, 140, 148, 148, 170, 170, 172, 172, 177, 177, 187, 187, 201, 201, 231, 231, 236, 236, 256, 256, 267, 267, 276, 276, 276, 276, 282, 282, 285, 285, 304, 304, 313, 313, 351, 351, 353, 353, 376, 376, 383, 383, 399, 399, 404, 404, 408, 408, 417, 417, 465, 465, 469, 469, 521, 521, 547, 547, 699, 699, 703, 703, 707, 707, 717, 717, 717, 717, 723, 723, 779, 779, 805, 805, 817, 817, 817, 817, 887, 887, 888, 888], "q = (0, 1/2, 0)": [33, 33, 39, 39, 47, 47, 50, 50, 51, 51, 54, 54, 64, 64, 65, 65, 71, 71, 77, 77, 82, 82, 95, 95, 107, 107, 112, 112, 116, 116, 119, 119, 128, 128, 131, 131, 134, 134, 141, 141, 157, 157, 169, 169, 181, 181, 190, 190, 205, 205, 208, 208, 216, 216, 234, 234, 251, 251, 252, 252, 267, 267, 273, 273, 288, 288, 289, 289, 305, 305, 318, 318, 341, 341, 355, 355, 388, 388, 394, 394, 405, 405, 411, 411, 413, 413, 415, 415, 458, 458, 459, 459, 514, 514, 515, 515, 704, 704, 705, 705, 711, 711, 712, 712, 734, 734, 735, 735, 804, 804, 805, 805, 848, 848, 850, 850, 872, 872, 873, 873], "q = (0, 1/2, 1/2)": [38, 38, 44, 44, 45, 45, 46, 46, 55, 55, 59, 59, 67, 67, 69, 69, 71, 71, 73, 73, 97, 97, 97, 97, 107, 107, 109, 109, 113, 113, 115, 115, 123, 123, 130, 130, 135, 135, 138, 138, 164, 164, 168, 168, 186, 186, 188, 188, 203, 203, 206, 206, 216, 216, 224, 224, 248, 248, 257, 257, 269, 269, 270, 270, 287, 287, 289, 289, 304, 304, 322, 322, 342, 342, 355, 355, 388, 388, 393, 393, 402, 402, 402, 402, 416, 416, 423, 423, 457, 457, 458, 458, 515, 515, 516, 516, 706, 706, 708, 708, 708, 708, 709, 709, 735, 735, 736, 736, 803, 803, 804, 804, 830, 830, 830, 830, 884, 884, 884, 884], "q = (1/2, 1/2, 0)": [39, 39, 39, 39, 44, 44, 44, 44, 54, 54, 54, 54, 65, 65, 65, 65, 74, 74, 74, 74, 90, 90, 90, 90, 109, 109, 109, 109, 117, 117, 117, 117, 130, 130, 130, 130, 136, 136, 136, 136, 166, 166, 166, 166, 185, 185, 185, 185, 206, 206, 206, 206, 224, 224, 224, 224, 253, 253, 253, 253, 271, 271, 271, 271, 289, 289, 289, 289, 310, 310, 310, 310, 349, 349, 349, 349, 391, 391, 391, 391, 408, 408, 408, 408, 414, 414, 414, 414, 459, 459, 459, 459, 514, 514, 514, 514, 704, 704, 704, 704, 712, 712, 712, 712, 734, 734, 734, 734, 804, 804, 804, 804, 849, 849, 849, 849, 873, 873, 873, 873], "q = (1/2, 1/2, 1/2)": [39, 39, 39, 39, 46, 46, 46, 46, 61, 61, 61, 61, 66, 66, 66, 66, 72, 72, 72, 72, 94, 94, 94, 94, 108, 108, 108, 108, 115, 115, 115, 115, 126, 126, 126, 126, 138, 138, 138, 138, 165, 165, 165, 165, 186, 186, 186, 186, 204, 204, 204, 204, 222, 222, 222, 222, 251, 251, 251, 251, 269, 269, 269, 269, 289, 289, 289, 289, 312, 312, 312, 312, 350, 350, 350, 350, 390, 390, 390, 390, 402, 402, 402, 402, 420, 420, 420, 420, 458, 458, 458, 458, 515, 515, 515, 515, 707, 707, 707, 707, 709, 709, 709, 709, 735, 735, 735, 735, 803, 803, 803, 803, 830, 830, 830, 830, 884, 884, 884, 884]}, "dispersion_cm-1": {"(ζ, 0, 0)": {"ζ = 0": [0, 0, 0, 15, 23, 27, 42, 43, 45, 48, 49, 52, 56, 56, 57, 59, 59, "…", 858, 880, 881, 885, 886], "ζ = 1/4*": [5, 14, 15, 15, 27, 28, 38, 43, 45, 47, 48, 49, 56, 56, 57, "…", 858, 881, 881, 885, 886], "ζ = 1/2": [10, 10, 25, 25, 29, 29, 38, 38, 45, 45, 47, 47, 56, 56, 58, 58, 59, 59, 64, 64, 69, 69, 80, 80, 83, 83, 96, 96, 106, 106, "…", 809, 809, 810, 810, 857, 857, 881, 881, 885, 885]}, "(0, ζ, 0)": {"ζ = 0": [0, 0, 0, 10, 23, 27, 42, 43, 45, 48, 49, 52, 56, 56, 59, 59, 60, "…", 857, 872, 880, 885, 886], "ζ = 1/4*": [8, 24, 26, 40, 42, 44, 48, 49, 50, 52, 53, 53, 57, 61, 64, "…", 857, 869, 869, 881, 882], "ζ = 1/2": [33, 33, 39, 39, 47, 47, 50, 50, 51, 51, 54, 54, 64, 64, 65, 65, 71, 71, 77, 77, 82, 82, 95, 95, 107, 107, 112, 112, 116, 116, "…", 805, 805, 848, 848, 850, 850, 872, 872, 873, 873]}, "(0, 0, ζ)": {"ζ = 0": [0, 0, 0, 10, 23, 27, 42, 43, 45, 48, 50, 52, 56, 56, 57, 59, 60, "…", 857, 872, 880, 885, 893], "ζ = 1/4*": [20, 21, 21, 33, 35, 41, 44, 46, 47, 47, 48, 49, 53, 56, 57, "…", 838, 880, 886, 887, 891], "ζ = 1/2": [30, 30, 36, 36, 39, 39, 47, 47, 48, 48, 50, 50, 56, 56, 58, 58, 61, 61, 64, 64, 76, 76, 80, 80, 80, 80, 91, 91, 100, 100, "…", 805, 805, 816, 816, 817, 817, 887, 887, 888, 888]}}, "density_of_states": {"bin_width_cm-1": 50, "percent_of_modes": [7, 14, 13, 7, 6, 10, 5, 6, 6, 3, 3, 0, 0, 0, 10, 1, 6, 4]}, "mean_frequency_cm-1": 330, "mean_frequency_by_element_cm-1": {"Cs": 58, "Sc": 272, "Se": 255, "O": 411}, "debye_temperature_of_the_mean_frequency_K": 634, "widest_gap_cm-1": 143, "branch_groups": [{"branches": 88, "range_cm-1": [0, 427], "kinetic_energy_percent": {"O": 52, "Se": 22, "Cs": 14, "Sc": 13}}, {"branches": 4, "range_cm-1": [440, 474], "kinetic_energy_percent": {"O": 69, "Se": 23}}, {"branches": 4, "range_cm-1": [511, 553], "kinetic_energy_percent": {"O": 79, "Se": 15}}, {"branches": 12, "range_cm-1": [696, 736], "kinetic_energy_percent": {"O": 81, "Se": 18}}, {"branches": 8, "range_cm-1": [751, 858], "kinetic_energy_percent": {"O": 88, "Se": 12}}, {"branches": 4, "range_cm-1": [868, 893], "kinetic_energy_percent": {"O": 91}}], "zero_point_energy_meV_per_atom": 61.5, "vibrational_free_energy_meV_per_atom": {"50 K": 61, "100 K": 57, "200 K": 42, "298 K": 19, "600 K": -88, "1000 K": -285}, "vibrational_entropy_J_per_K_mol_atoms": {"50 K": 4.0, "100 K": 9.6, "200 K": 18.9, "298 K": 26.1, "600 K": 41.1, "1000 K": 53.2}, "isochoric_heat_capacity_J_per_K_mol_atoms": {"50 K": 5.9, "100 K": 10.6, "200 K": 16.3, "298 K": 19.4, "600 K": 23.1, "1000 K": 24.2}, "isochoric_specific_heat_at_298_K_J_per_g_K": 0.45, "mean_on_site_force_constant_N_per_m": {"Cs": 31, "Sc": 233, "Se": 568, "O": 224}, "rms_displacement_along_one_axis_at_298_K_Å": null, "rms_displacement_along_one_axis_at_0_K_Å": null, "rms_displacement_by_axis_at_298_K_Å": null}, "structure": {"cell": {"a": 17.629, "b": 5.629, "c": 7.015}, "sites": [["Cs", "4c", 0.1064, 0.25, 0.1299], ["Sc", "4c", 0.3705, 0.25, 0.1465], ["Se", "4c", 0.0314, 0.25, 0.6091], ["Se", "4c", 0.2505, 0.25, 0.5844], ["O", "4c", 0.315, 0.25, 0.405], ["O", "4c", 0.4348, 0.25, 0.8848], ["O", "8d", 0.0524, 0.0139, 0.7518], ["O", "8d", 0.1953, 0.0164, 0.5209]], "relaxed_in": "r²SCAN", "starting_structure": "a measured one from the Crystallography Open Database"}, "ground_state": {"method": "r²SCAN", "program": "dft", "energy_above_hull_meV_per_atom": 0, "magnetic_order": "none"}, "notes_on_the_results": {"notes": ["The mode of 10 cm⁻¹ at Γ is within the calculation's noise of zero, and so might be imaginary.", "The zone's boundary is listed only where a wave doubles the cell. The softest mode there has 32% of its kinetic energy on O, 29% on Se, 28% on Cs and 11% on Sc, and moves the atoms mostly along c. O moves furthest.", "A mode at Γ or on the zone's boundary is too soft, beside the calculation's noise, to be sure of its frequency or that it's real, so the displacements are unsettled and may be far off, and the sums at 50 to 200 K are less sure than the rest."]}, "run_times": {"this_property": ["r²SCAN single point, 151 runs: from 14 s (40 atoms, 32 k-points) to 2.1 min (80 atoms, 16 k-points) on 16 vCPUs, summing to 2.1 h.", "r²SCAN DFPT permittivity and Born charges with their ground state (40 atoms, 16 k-points, further k-points of its own for the field's response): 42 s on 16 vCPUs (AMD EPYC).", "phonopy, phonon spectrum and thermal properties from given force constants (40 atoms): 10 s on 4 vCPUs (AMD EPYC).", "phonopy, phonon density of states from given force constants (40 atoms): 6 s on 4 vCPUs (AMD EPYC).", "phonopy, phonon dispersion from given force constants (40 atoms): 2 s on 4 vCPUs (AMD EPYC).", "Together these used 33 vCPU-hours."]}}